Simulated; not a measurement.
{"step": "CNH2* → NH2* + C*", "face": "TaSi₂(10-12)", "about": "Part of a network of reactions for the thermal atomic layer deposition of TaSi2 on itself. The slab was cut from the crystal at rev-vdW-DF2's lattice (a = 4.800, c = 6.586 Å), and is 7.6 Å thick, with its lowest 52% of atoms held and Si outermost. In rev-vdW-DF2 it had the lowest surface energy of 24 endings of 6 low-index faces that aren't polar, each in its smallest cell, at chemical potentials midway between those of the film's equilibria with its two neighbouring solids. In rev-vdW-DF2's tests of this slab with Cl, CO and an adatom, a finer k-mesh than the energies' moved an energy of adsorption by up to 0.009 eV (0.6%), a wider cell (where the site was the same) by 0.01 eV (0.7%), and more held layers by 0.06 eV (3.8%), where the percentages are of those energies' mean size.", "method": "Plane-wave PAW DFT in our DFT code. rev-vdW-DF2 made the structures and vibrations, from starts that learned potentials proposed, and r²SCAN+rVV10, optB88-vdW and RPBE are single points on those structures. optB88-vdW is close kin to rev-vdW-DF2, so their agreement shows little, and RPBE has no dispersion, so it binds large fragments too weakly. A star marks what is adsorbed. Each fragment is alone in its cell on a clean face, where a film that grows is crowded and rough. Energies are electronic, with no zero-point energy unless they say so. The slab is Ta27Si60, with its lowest 45 atoms held, in a cell of 1.53 nm² by 22.5 Å, with a dipole correction. Its k-mesh is 2×2 shifted for structures and 3×3 shifted for energies, which are extrapolated from a Gaussian smearing of 0.2 eV. Each energy had a search for lower electronic states. rev-vdW-DF2's also tested for a magnet, and the other methods have spin only where it found one. Wavenumbers are with the slab held still, so by the reduced mass the stretch of a bond to one of its atoms is too low, by up to about half where that atom is much the lighter. Reactants and products are each at their lowest found, and apart, from runs that aren't among those timed here. Atoms count as bonded within 1.22 times the sum of their covalent radii plus 0.1 Å, and hollows of different stacking aren't told apart.", "search": "The learned potential PET-MAD began 18 scans and 40 guesses with the bonds half made, and refined the lowest, which it also tried at 24 other places. Another learned potential climbed from 32 copies of the lowest tops. DFT tried 3 of the lowest paths, and a lower one may exist. Moves between sites and conformers are taken to be faster than the step. One calculator jumped between all these structures, which is the likely cause of any warning on its trajectory's energy.", "known_errors": ["Against 15 barriers of small molecules on Ru, Rh, Ir and NiAl, derived from measurements (three are those of functionals that match molecular beams, one of them RPBE), the mean absolute error was 0.41 eV (46% of the mean size) in rev-vdW-DF2, 0.50 (55%) in r²SCAN+rVV10, 0.35 (39%) in optB88-vdW and 0.16 (18%) in RPBE. On average rev-vdW-DF2 put the 7 from the gas 0.56 eV (77%) too low, the 5 splittings on the surface 0.29 eV (31%) too low and the 3 recombinations 0.28 eV (22%) too high. In rev-vdW-DF2, 29 differences between them of over 0.2 eV (0.87 on average) were 58% off, and 86% had the right sign. So rev-vdW-DF2 missed our pass mark (0.2 eV and 25%, with differences under 50% off and 85% right in sign). RPBE met it. Trends between faces are barely tested. No measured case had a halogen, a precursor or a large ligand, or was on Mo or a silicide.", "A random 162 steps were searched again on PET-MAD alone, about three times as hard and from another seed. In rev-vdW-DF2 its top was over 0.1 eV lower (about 14% of a typical barrier) in 24, and that much higher in 11. Only 10 of the lower ones were converged saddles that lead to the products, and those were at most 0.5 eV lower.", "As a test of the program alone, VASP made r²SCAN+rVV10 single points on the same structures for 1099 steps of smaller fragments without spin. Its barriers differed from our DFT code's by a mean 0.004 eV (0.6% of their mean size), and by at most 0.03."], "outcome": "The top is a saddle that was converged on DFT's forces, with a negative curvature along its mode. DFT relaxations from its two sides gave the structures before and after it. Those could stop at 0.05 eV/Å, so either may be a shelf and no true minimum.", "top_above_the_reactants_eV": {"rev-vdW-DF2": 1.16, "r²SCAN+rVV10": 1.2, "optB88-vdW": 1.11, "RPBE": 1.04, "range": "0.16 eV, 14% of their mean size (0.09 eV without RPBE)"}, "reaction_energy_eV": {"rev-vdW-DF2": -0.48, "r²SCAN+rVV10": -0.6, "optB88-vdW": -0.54, "RPBE": -0.46, "range": "0.14 eV, 27% of their mean size (0.12 eV without RPBE)", "signs": "agree"}, "rates": {"about": "By transition-state theory, at kT/h over the highest in free energy of the top and the two sides, with no tunnelling, diffusion or count of equivalent paths. Where two fragments meet, a constant is per site, and is to be multiplied by both coverages. The adsorbate's atoms vibrate harmonically on a rigid slab, with imaginary modes and those under 50 cm⁻¹ raised to that, which understates the entropy of what is loosely bound.", "°C": [200, 300, 400], "forward": {"rev-vdW-DF2_zero_point_change_to_the_top_eV": -0.08, "rev-vdW-DF2_prefactor_over_the_top_at_300_°C_per_s": "9.0e+12", "log10_rate_constant_per_s": {"rev-vdW-DF2": [1.4, 3.5, 4.9], "r²SCAN+rVV10": [1.0, 3.1, 4.7], "optB88-vdW": [1.9, 3.9, 5.3], "RPBE": [2.7, 4.5, 5.8], "range": [1.7, 1.4, 1.1], "range_without_RPBE": [0.9, 0.8, 0.6]}}, "backward": {"rev-vdW-DF2_zero_point_change_to_the_top_eV": -0.04, "rev-vdW-DF2_prefactor_over_the_top_at_300_°C_per_s": "9.6e+12", "log10_rate_constant_per_s": {"rev-vdW-DF2": [-4.1, -1.1, 1.0], "r²SCAN+rVV10": [-5.7, -2.4, -0.1], "optB88-vdW": [-4.2, -1.2, 1.0], "RPBE": [-2.6, 0.2, 2.1], "range": [3.1, 2.6, 2.2], "range_without_RPBE": [1.6, 1.3, 1.1]}}}, "in_rev-vdW-DF2": {"apart": {"CNH2*": "C to 1 Si and 2 Ta; N to 1 Ta", "C*": "C to 1 Si and 2 Ta", "NH2*": "N to 1 Si and 1 Ta"}, "along_the_path": {"before": {"eV_against_the_top_on_the_structures_mesh": -0.94, "parting_C1–N2_Å": 1.49, "bonded": "C to 2 Si and 1 Ta; N to 1 Si"}, "top": {"eV_against_the_top_on_the_structures_mesh": 0.0, "parting_C1–N2_Å": 2.15, "bonded": "C to 2 Si and 1 Ta; N to 1 Si"}, "after": {"eV_against_the_top_on_the_structures_mesh": -1.29, "parting_C1–N2_Å": 3.23, "bonded": "C to 2 Si and 1 Ta; N to 1 Si and 1 Ta"}}, "at_the_top": {"bonds_to_the_slab_Å": {"C1–Si(s)": [1.84, 1.89], "C1–Ta(s)": [2.15], "N2–Si(s)": [1.82]}, "own_bonds_Å": {"N2–H3": 1.03, "N2–H4": 1.02}, "bader_charge_e": -2.26, "bader_charges_e": {"C1": -1.74, "N2": -1.28, "H3": 0.38, "H4": 0.39}, "work_function_eV": {"clean": 4.94, "with_it": 4.56}, "d_band_centre_of_the_bonded_atoms_when_clean_eV": 0.57, "largest_move_of_a_slab_atom_Å": 0.46, "wavenumbers_cm-1": "370i 141 377 468 494 527 637 684 778 1496 3346 3465", "structure_Å": "C1 0.00 0.00 0.13; N2 1.11 -1.43 1.29; H3 0.63 -2.13 1.87; H4 1.64 -0.77 1.86; Ta(s) 1.18 0.38 -1.63; Si(s) -1.45 -0.83 -0.64; Si(s) -0.30 1.87 0.14; Si(s) 1.83 -1.85 -0.33"}}, "doubts": ["Some of these results are doubtful; see the notes after them."], "notes_on_the_results": {"doubts": ["CNH2* moves an atom of the slab by 0.85 Å, so it doesn't simply lie on the face as that was cut.", "C* moves an atom of the slab by 0.83 Å, so it doesn't simply lie on the face as that was cut."]}, "run_times": ["a search for a fragment's poses with the learned potential PET-MAD (91 atoms): 338 s on 16 vCPUs (Intel Xeon).", "a search for a step's saddles with the learned potential PET-MAD (91 atoms): 1,102 s on 16 vCPUs (AMD EPYC).", "rev-vdW-DF2 search for a saddle and its ends in our DFT code, with the learned potential PET-MAD choosing the steps (91 atoms): 5,592 s on 16 vCPUs (Intel Xeon).", "rev-vdW-DF2 relaxation of a slab in our DFT code (87 atoms): 36 s on 16 vCPUs (AMD EPYC).", "rev-vdW-DF2 single point on a slab in our DFT code, with a search for lower electronic states, 3 runs (87 to 91 atoms): 24 to 330 s each on 16 vCPUs (AMD EPYC).", "r²SCAN+rVV10 single point on a slab in our DFT code, with a search for lower electronic states, 2 runs (87 to 91 atoms): 109 to 440 s each on 16 vCPUs (AMD EPYC, Intel Xeon).", "optB88-vdW single point on a slab in our DFT code, with a search for lower electronic states, 2 runs (87 to 91 atoms): 45 to 69 s each on 16 vCPUs (AMD EPYC).", "RPBE single point on a slab in our DFT code, with a search for lower electronic states, 2 runs (87 to 91 atoms): 39 to 61 s each on 16 vCPUs (AMD EPYC).", "searches for saddles and their ends with a learned potential, and not DFT (91 atoms): 26 s on one shared H100.", "rev-vdW-DF2 force constants of an adsorbate by finite differences in our DFT code (91 atoms): 566 s on 16 vCPUs (AMD EPYC)."]}